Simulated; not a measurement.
{"formula": "ZrTeSe4", "space_group": "C2/m", "property": "relaxed structure and formation energy", "method": {"name": "r²SCAN+rVV10", "program": "dft", "known_error": "On layered crystals in our tests, it missed measured formation enthalpies by 0.08 eV per atom and volumes by 1.9% on average. Its competing phases and elements may have used any of our builds. Put on one zero, their energies agreed within 0.13 meV per atom in nine of ten, but about one magnetic run in fifty ended in another state."}, "notes": ["A learned potential took the relaxation's first steps, and DFT finished it. No distortion of lower symmetry was looked for, except any that an order of spins or orbitals brings, so the crystal may be unstable against one.", "The values with spin–orbit coupling rest on a further run, with no atom moved. All the others leave it out.", "The hull is built from a list of measured and predicted phases of these elements, in the same method. Most of those were relaxed by a learned potential and then loosely by DFT, which in a few left the potential's cell as it was.", "In our tests the cohesive energies of 22 transition metals missed by 0.4 eV per atom on average, and a compound carries its elements' errors in proportion.", "A label such as Se1 counts that element's sites, in the structure's order.", "The formation energy is relative to ω-Zr (lower in r²SCAN+rVV10 than its usual form), trigonal Te and trigonal Se.", "Without spin–orbit coupling, a narrow gap in r²SCAN+rVV10 of a compound of Sb, Te, Hg or Tl can be too wide as well as too narrow.", "With spin–orbit coupling a gap in r²SCAN+rVV10 is usually too narrow, so it needn't be nearer the real one than the gap without."], "structure": {"cell": {"a": 13.99, "b": 3.855, "c": 6.821, "beta": 118.74}, "sites": [["Zr", "2a", 0, 0, 0], ["Te", "2d", 0, 0.5, 0.5], ["Se", "4i", 0.1309, 0, 0.808], ["Se", "4i", 0.374, 0, 0.7133]], "relaxed_in": "r²SCAN+rVV10", "before_relaxation": {"source": "a calculated one from the Alexandria database", "space_group": "C2/m", "cell": {"a": 14.969, "b": 3.89, "c": 6.878, "beta": 116.71}, "sites": [["Zr", "2a", 0, 0, 0], ["Te", "2d", 0, 0.5, 0.5], ["Se", "4i", 0.1203, 0, 0.7968], ["Se", "4i", 0.3834, 0, 0.7235]]}}, "values": {"formation_energy_eV_per_atom": -0.77, "energy_above_hull_meV_per_atom": 65, "cohesive_energy_eV_per_atom": 3.98, "band_gap_eV": 0.71, "gap_is_direct": true, "least_direct_gap_eV": 0.71, "density_g_per_cm3": 5.51, "volume_Å3_per_atom": 26.87, "magnetic_order": "none", "formation_energy_with_spin_orbit_eV_per_atom": -0.763, "band_gap_with_spin_orbit_eV": 0.59, "least_direct_gap_with_spin_orbit_eV": 0.59, "dimensions_of_bonding": 2, "is_polar": false, "nearest_neighbours_Å": {"Zr–Se": 2.71, "Te–Se": 2.77}, "neighbours": {"Zr": "6 Se (4 at 2.71 and 2 at 2.72 Å) [ZrSe₆ octahedron]", "Te": "6 Se (2 at 2.77 and 4 at 2.79 Å) [TeSe₆ octahedron]", "Se1": "1 Zr at 2.72 Å and 2 Te at 2.79 Å", "Se2": "2 Zr at 2.71 Å and 1 Te at 2.77 Å"}, "shortest_distances_of_other_pairs_Å": {"Zr–Zr": 3.85}, "lowest_mixture_of_other_formulas": [{"formula": "ZrSe3", "space_group": "P2_1/m", "share_of_atoms": 0.667, "formation_energy_eV_per_atom": -1.243, "structure_is_from": "the Materials Project"}, {"formula": "Te2Se", "space_group": "C2", "share_of_atoms": 0.167, "formation_energy_eV_per_atom": -0.019, "structure_is_from": "our own calculations"}, {"formula": "TeSe2", "space_group": "C2", "share_of_atoms": 0.167, "formation_energy_eV_per_atom": -0.014, "structure_is_from": "the Materials Project"}], "energy_above_that_mixture_meV_per_atom": 65}, "notes_on_the_results": {"notes": ["Through its 6 Se, Zr shares edges with 2 Zr and 4 Te. Through its 6 Se, Te shares edges with 4 Zr and 2 Te.", "The strongest bonds, judged by their lengths, form layers, and the shortest contact between those is Se–Se at 3.64 Å.", "Another structure of this formula, one built by analogy in space group P2/m, is level with the crystal, and has nearly the same volume.", "No moments survive from a start with parallel spins.", "The band gap is direct, at the zone-boundary point k = (0, 0, 0.5). Here k is in the reciprocal axes of the conventional cell."]}, "run_times": {"relaxation_and_ground_state": ["The learned potential PET-MAD, first guess at the structure, which DFT may not use (6 atoms): 11 s on 4 vCPUs (AMD EPYC).", "r²SCAN+rVV10 single point, 2 runs (6 atoms): 9 s (80 k-points) and 12 s (48 k-points, spin-polarised) on 4 vCPUs (AMD EPYC).", "r²SCAN+rVV10 relaxation, 2 runs (6 atoms): 14 s (48 k-points, 7 steps) and 15 s (60 k-points, 5 steps) on 4 vCPUs (AMD EPYC).", "r²SCAN+rVV10 relaxation (6 atoms, 240 k-points, 4 steps): 13 s on 16 vCPUs (AMD EPYC).", "r²SCAN+rVV10 single point with band energies (6 atoms, 135 k-points, bands at 214 k-points): 7 s on 16 vCPUs (AMD EPYC).", "r²SCAN+rVV10 single point with band energies (6 atoms, 135 k-points, bands at 5 k-points): 13 s on 4 vCPUs (Intel Xeon).", "r²SCAN+rVV10+SOC single point with band energies, 2 runs (6 atoms, 80 k-points): 7 s (bands at 9 k-points) and 14 s (with a search for the band edges over many further k-points) on 16 vCPUs (AMD EPYC).", "Together these used 16 vCPU-minutes."]}}